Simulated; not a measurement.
{"material": "Hf0.5Zr0.5O2 with Sc on 6.25% of the cation sites and F on 3.12% of the anion sites, stress-free", "series": ["Hf0.5Zr0.5O2 with 2 X on cation sites and 2 F on anion sites, in a cell of 32 formula units, stress-free: the element X changes", "Hf0.5Zr0.5O2 with n Sc on cation sites and n F on anion sites, in a cell of 32 formula units, stress-free: the number n changes", "Fluorite oxides with 2 Sc on cation sites and 2 F on anion sites, in a cell of 32 formula units, stress-free: the host changes", "Hf0.5Zr0.5O2 with 2 Sc on cation sites and 2 X on anion sites, in a cell of 32 formula units, stress-free: the element X changes"], "method": "Plane-wave PAW DFT in our DFT code, with static nuclei, in a neutral periodic cell of 32 formula units, Hf15Zr15Sc2O62F2. Structures were searched with the learned potential PET-MAD, which also proposed the steps, and relaxed on r²SCAN+rVV10's forces at the k-point (¼, ¼, ¼). Values in r²SCAN, PBEsol and LDA are each relaxed again in that functional, on its own lattice, and HSE06's are single points on the r²SCAN+rVV10 structures. Energies, gaps and charges are taken on four k-points that include Γ, after a search for lower electronic states, which also tries spin in the main method, and in the others if the gap is narrow. A gap is between the last filled and the first empty level there, a defect's included. The smooth cutoff is centred at 570 eV, or 510 eV in HSE06. The cell's edges are free and its angles held. The polar phase's long axis is a, its polar and spacer layers alternate along b, and its polar axis is c. Space groups are those of the pure oxides. The starting state was tested for a plateau by relaxing its atoms further, towards 0.001 eV/Å, and then its cell if they moved, and any fall of over 0.5 meV per formula unit was kept. The reversed states and any minimum on a route weren't tested so. The cations are in one fixed quasi-random arrangement. Coordinations are Hoppe's effective ones, with their weighted bond lengths. The dopants' and vacancies' sites aren't searched again in the reversed state, so it can differ in energy. Uniform reversal is a climbing elastic band on which the rows of anions along c are held in step, as is the ions' net shift along a and b. The atoms are otherwise free. A barrier is its top over the starting state. That top wasn't tested for a second unstable direction, so a lower way may lie beside it. The polarisation is half the charge that a reversal moves along c, by Berry phases. Those phases, and the images' and the reversed state's energies, are at (¼, ¼, ¼). The steepest slope is the field along c at which the band's own path would run downhill throughout. Nothing is relaxed in a field, so it only estimates the intrinsic coercive field. Real films switch by nuclei and moving walls, at lower fields. The free path holds no atoms, and its barrier depends on the cell's size. It was searched with PET-MAD, on which its way between the saddles rests. The other methods have only the saddle that is highest in the main one.", "known_errors": ["The checks against measurements give mean differences, for r²SCAN+rVV10 unless another method is named. Our marks were set beforehand. A value's is in brackets, and changes between compositions or stresses have to be within 50% of their size, with 80% going the right way.", "The polarisation by the tetragonal route, against spontaneous ones inferred from Y-doped HfO2 films: 12% off on 3 values (mark 20%). This met our marks.", "That polarisation, against √3 times the remanent one of (111) HfO2 films with Ce, Y or Zr: 2.1 times as large on 5 values (mark 20%); the changes are 46% off; 2 of 2 go the right way. This missed our marks. A remanent value counts only the part of a film that is polar and switches.", "The steepest slope of a uniform reversal's energy against its polarisation, on the route where it's least, against the coercive fields along c of (111) HfO2 films with Ce, Y or Zr: 7.7 times as large on 5 values (mark 50%). This missed our marks. Films switch by nuclei and moving walls.", "Barriers have no measured values. Other dopants weren't checked, nor the effects of vacancies or strain.", "VASP's r²SCAN+rVV10 differs by 4% on 22 barriers (of 74 meV per formula unit on average).", "In undoped crystals, on 24 barriers (of 106 meV per formula unit on average), the differences from the RPA are 5% for r²SCAN+rVV10, 7% for r²SCAN, 5% for PBEsol, 9% for LDA and 12% for HSE06.", "The free path is searched twice, the second time harder, and the lower sound one is kept. ", "Our DFT code warns that the Berry phases' mesh is coarse, but 2×2×4 k-points changed 15 polarisations by 0.3% at most.", "Another quasi-random arrangement of the dopants changed 48 uniform barriers by 11% on average, and 37 meV per formula unit at most."], "starting_state": {"r²SCAN+rVV10": {"a_b_c_A": [5.247, 5.038, 5.068], "volume_per_cation_site_A3": 33.49, "by_element": {"Sc": {"coordination": 6.9, "bond_A": 2.148, "bader_charge_e": 2.14}, "Hf": {"coordination": 6.8, "bond_A": 2.131, "bader_charge_e": 2.73}, "Zr": {"coordination": 6.7, "bond_A": 2.144, "bader_charge_e": 2.69}, "O": {"coordination": 3.4, "bond_A": 2.135, "bader_charge_e": -1.35}, "F": {"coordination": 2.9, "bond_A": 2.211, "bader_charge_e": -0.82}}, "mean_anion_shifts_from_fluorite_A": {"tetragonal_along_a": 0.353, "polar_along_c": 0.285, "antipolar_along_c": 0.285}}, "gap_eV": {"r²SCAN+rVV10": 4.54, "HSE06": 5.69}}, "uniform_reversal": {"by the tetragonal structure": {"motion": "The threefold oxygens go back through their fluorite sites, and the same layers end polar.", "barrier_meV_per_formula_unit": {"r²SCAN+rVV10": 66.0, "r²SCAN": 70.6, "PBEsol": 61.8, "LDA": 58.6, "HSE06": 62.7}, "polarisation_uC_per_cm2": {"r²SCAN+rVV10": 51.1, "r²SCAN": 49.5, "PBEsol": 51.8, "LDA": 53.8}, "steepest_slope_as_a_field_there_and_back_MV_per_cm": {"r²SCAN+rVV10": [15.2, 14.0], "r²SCAN": [16.2, 15.9], "PBEsol": [14.4, 13.3], "LDA": [14.8, 13.6]}, "reversed_state's_energy_meV_per_formula_unit": {"r²SCAN+rVV10": 8.7, "r²SCAN": 8.6, "PBEsol": 7.8, "LDA": 8.0}, "r²SCAN+rVV10": {"tetragonal_minimum": "yes", "anions'_mean_travel_against_the_cations_A": 0.567, "effective_charge_of_an_anion_over_that_travel_e": -1.89, "images": {"charge_switched_uC_per_cm2": [0.0, 7.1, 14.0, 21.1, 28.7, 35.5, 50.4, 61.9, 68.8, 80.5, 88.6, 95.4, 102.3], "energy_meV_per_formula_unit": [0.0, 8.6, 28.4, 49.8, 62.9, 65.3, 61.5, 64.4, 66.0, 56.5, 35.9, 17.0, 8.7], "largest_force_left_eV_per_A": 0.03}}, "top": {"r²SCAN+rVV10": {"a_b_c_A": [5.214, 5.07, 5.074], "volume_per_cation_site_A3": 33.54, "by_element": {"Sc": {"coordination": 6.3, "bond_A": 2.125, "bader_charge_e": 2.14}, "Hf": {"coordination": 6.4, "bond_A": 2.127, "bader_charge_e": 2.73}, "Zr": {"coordination": 6.4, "bond_A": 2.14, "bader_charge_e": 2.7}, "O": {"coordination": 3.2, "bond_A": 2.131, "bader_charge_e": -1.36}, "F": {"coordination": 2.7, "bond_A": 2.196, "bader_charge_e": -0.82}}, "mean_anion_shifts_from_fluorite_A": {"tetragonal_along_a": 0.293, "polar_along_c": -0.092, "antipolar_along_c": -0.075}}, "gap_eV": {"r²SCAN+rVV10": 4.83, "HSE06": 5.98}}}, "with the layers changing roles": {"motion": "The spacer layers turn polar as the polar ones turn into spacers. Halfway is the Pbcn structure, or the tetragonal one where the antipolar shift vanishes.", "barrier_meV_per_formula_unit": {"r²SCAN+rVV10": 108.0, "r²SCAN": 81.7, "PBEsol": 105.6, "HSE06": 68.3}, "HSE06_along_the_band": {"about": "The r²SCAN+rVV10 top is image 8, where the start is 0. HSE06 was run on each inner image whose r²SCAN+rVV10 energy over the start is positive and exceeds 80% of HSE06's at that top, and its highest counts as its top. Its own path wasn't relaxed.", "energy_by_image_meV_per_formula_unit": {"2": 35.6, "3": 55.2, "4": 49.4, "5": 37.4, "6": 27.0, "7": 42.0, "8": 62.9, "9": 68.3, "10": 57.8}}, "another_way": "In r²SCAN+rVV10 this band keeps an antipolar shift halfway, as the Pbcn structure does. A second band to the same state, begun by the tetragonal structure, has a barrier of 79.0 meV per formula unit. So this route's other values aren't for the lowest way to that state.", "polarisation_uC_per_cm2": {"r²SCAN+rVV10": 51.7, "r²SCAN": 49.8, "PBEsol": 52.2, "LDA": 54.5}, "steepest_slope_as_a_field_there_and_back_MV_per_cm": {"r²SCAN+rVV10": [18.0, 13.4], "r²SCAN": [14.9, 10.2], "PBEsol": [17.4, 12.8]}, "reversed_state's_energy_meV_per_formula_unit": {"r²SCAN+rVV10": 34.5, "r²SCAN": 33.8, "PBEsol": 34.9, "LDA": 36.3}, "no_field": "In LDA the band takes another way, or is too irregular for one.", "antipolar_shift_near_halfway_A": {"r²SCAN+rVV10": 0.38, "r²SCAN": 0.39, "PBEsol": 0.38, "LDA": 0.0}, "r²SCAN+rVV10": {"anions'_mean_travel_against_the_cations_A": 0.563, "effective_charge_of_an_anion_over_that_travel_e": -1.92, "images": {"charge_switched_uC_per_cm2": [0.0, 10.3, 21.6, 32.8, 43.2, 47.9, 52.1, 55.8, 63.5, 71.7, 81.7, 93.0, 103.4], "energy_meV_per_formula_unit": [0.0, 15.7, 55.6, 90.6, 101.8, 99.4, 96.7, 101.8, 108.1, 101.0, 77.5, 47.4, 34.5], "largest_force_left_eV_per_A": 0.04}}, "top": {"r²SCAN+rVV10": {"a_b_c_A": [5.524, 5.021, 5.139], "volume_per_cation_site_A3": 35.63, "by_element": {"Sc": {"coordination": 5.9, "bond_A": 2.098, "bader_charge_e": 2.15}, "Hf": {"coordination": 5.7, "bond_A": 2.081, "bader_charge_e": 2.73}, "Zr": {"coordination": 5.7, "bond_A": 2.097, "bader_charge_e": 2.7}, "O": {"coordination": 2.9, "bond_A": 2.088, "bader_charge_e": -1.36}, "F": {"coordination": 2.9, "bond_A": 2.206, "bader_charge_e": -0.82}}, "mean_anion_shifts_from_fluorite_A": {"tetragonal_along_a": 0.481, "polar_along_c": -0.069, "antipolar_along_c": 0.305}}, "gap_eV": {"r²SCAN+rVV10": 5.07, "HSE06": 6.22}}}, "across the cation planes": {"motion": "The threefold oxygens go on through a plane of cations, by the Pbcm structure. That moves charge the opposite way to the other two routes.", "barrier_meV_per_formula_unit": {"r²SCAN+rVV10": 140.1, "r²SCAN": 151.7, "PBEsol": 143.1, "LDA": 141.2, "HSE06": 169.9}, "polarisation_uC_per_cm2": {"r²SCAN+rVV10": 65.6, "r²SCAN": 66.7, "PBEsol": 65.3, "LDA": 65.2}, "steepest_slope_as_a_field_there_and_back_MV_per_cm": {"r²SCAN+rVV10": [15.0, 15.0], "r²SCAN": [15.8, 15.7], "PBEsol": [15.4, 15.4], "LDA": [15.8, 15.8]}, "reversed_state's_energy_meV_per_formula_unit": {"r²SCAN+rVV10": 1.1, "r²SCAN": 1.0, "PBEsol": 1.0, "LDA": 1.0}, "r²SCAN+rVV10": {"anions'_mean_travel_against_the_cations_A": 0.698, "effective_charge_of_an_anion_over_that_travel_e": -1.96, "images": {"charge_switched_uC_per_cm2": [0.0, 8.2, 19.1, 33.2, 49.0, 65.7, 81.8, 97.4, 111.6, 122.7, 131.2], "energy_meV_per_formula_unit": [0.0, 8.9, 37.4, 81.7, 122.9, 140.0, 124.0, 84.0, 39.6, 10.3, 1.1], "largest_force_left_eV_per_A": 0.04}}, "top": {"r²SCAN+rVV10": {"a_b_c_A": [5.276, 4.985, 4.981], "volume_per_cation_site_A3": 32.75, "by_element": {"Sc": {"coordination": 6.0, "bond_A": 2.102, "bader_charge_e": 2.13}, "Hf": {"coordination": 6.1, "bond_A": 2.108, "bader_charge_e": 2.72}, "Zr": {"coordination": 6.1, "bond_A": 2.127, "bader_charge_e": 2.68}, "O": {"coordination": 3.1, "bond_A": 2.103, "bader_charge_e": -1.35}, "F": {"coordination": 2.1, "bond_A": 2.139, "bader_charge_e": -0.82}}, "mean_anion_shifts_from_fluorite_A": {"tetragonal_along_a": 0.367, "polar_along_c": 0.623, "antipolar_along_c": 0.623}}, "gap_eV": {"r²SCAN+rVV10": 4.67, "HSE06": 5.68}}}}, "easiest_uniform_route": {"r²SCAN+rVV10": "by the tetragonal structure", "r²SCAN": "by the tetragonal structure", "PBEsol": "by the tetragonal structure", "HSE06": "by the tetragonal structure", "note": "r²SCAN+rVV10 counts the second band with the layers changing roles. The other methods have only the first bands."}, "lowest_free_path_found": {"search": "PET-MAD relaxed 14 paths, towards 3 reversed states. The one that was kept, by its r²SCAN+rVV10 top, began as the route across the cation planes, taken by single rows of oxygen. It has 4 high summits in PET-MAD, of which r²SCAN+rVV10 refined 1. No path began from the second, lower band with the layers changing roles, which might have led to a lower one.", "barrier_meV_per_formula_unit": {"r²SCAN+rVV10": 49.7, "r²SCAN": 54.0, "PBEsol": 49.4, "LDA": 49.1, "HSE06": 59.8}, "PET-MAD": {"deepest_well_on_the_way_under_both_polar_states_meV_per_formula_unit": 12}, "r²SCAN+rVV10": {"barrier_eV_per_cell": 1.59, "barrier_over_the_lowest_uniform_one": 0.75, "rows_of_oxygen_at_the_top": {"under a fifth of the way": 5, "on their way": 3, "over four fifths of the way": 0}}, "top": {"r²SCAN+rVV10": {"a_b_c_A": [5.239, 5.009, 5.063], "volume_per_cation_site_A3": 33.22, "by_element": {"Sc": {"coordination": 6.7, "bond_A": 2.142, "bader_charge_e": 2.14}, "Hf": {"coordination": 6.6, "bond_A": 2.127, "bader_charge_e": 2.73}, "Zr": {"coordination": 6.7, "bond_A": 2.143, "bader_charge_e": 2.69}, "O": {"coordination": 3.4, "bond_A": 2.131, "bader_charge_e": -1.35}, "F": {"coordination": 2.6, "bond_A": 2.186, "bader_charge_e": -0.82}}, "mean_anion_shifts_from_fluorite_A": {"tetragonal_along_a": 0.354, "polar_along_c": 0.456, "antipolar_along_c": 0.459}}, "gap_eV": {"r²SCAN+rVV10": 4.6, "HSE06": 5.73}}}, "changes": {"from": "Hf0.5Zr0.5O2, stress-free", "the barrier to uniform reversal by the tetragonal structure, in meV per formula unit": {"r²SCAN+rVV10": 3.8, "r²SCAN": 9.5, "PBEsol": 2.6, "LDA": 1.7, "HSE06": 3.3, "methods_agree_on_the_sign": "too close to tell"}, "the barrier to uniform reversal with the layers changing roles, in meV per formula unit": {"r²SCAN+rVV10": 9.7, "r²SCAN": 11.6, "PBEsol": 8.3, "HSE06": 14.0, "methods_agree_on_the_sign": "yes among these, but there is no value in LDA"}, "the barrier to uniform reversal across the cation planes, in meV per formula unit": {"r²SCAN+rVV10": -8.1, "r²SCAN": -10.1, "PBEsol": -9.3, "LDA": -7.1, "HSE06": -11.6, "methods_agree_on_the_sign": "yes"}, "the barrier on the lowest free path found, in meV per formula unit": {"r²SCAN+rVV10": -7.1, "r²SCAN": -7.4, "PBEsol": -6.9, "LDA": -6.8, "HSE06": -8.0, "methods_agree_on_the_sign": "yes"}, "the polarisation that reverses by the tetragonal structure, in μC/cm²": {"r²SCAN+rVV10": -2.7, "r²SCAN": -2.5, "PBEsol": -2.7, "LDA": -2.9, "methods_agree_on_the_sign": "yes"}, "the polarisation that reverses across the cation planes, in μC/cm²": {"r²SCAN+rVV10": -1.7, "r²SCAN": -1.8, "PBEsol": -1.7, "LDA": -1.5, "methods_agree_on_the_sign": "yes"}}, "r²SCAN+rVV10_structure_at_the_top_by_the_tetragonal_structure": {"cell_A": [[10.428, 0.0, 0.0], [0.0, 10.14, 0.0], [0.0, 0.0, 10.149]], "fractional_positions": {"Sc": "0.9974 0.0073 0.0379; 0.2527 0.5131 0.2881", "Hf": "0.9976 0.9995 0.5241; 0.0064 0.2448 0.7770; 0.9954 0.4941 0.5162; 0.0070 0.7448 0.2735; 0.2397 0.2526 0.5229; 0.2459 0.7478 0.5268; 0.5028 0.2453 0.2823; 0.5026 0.2536 0.7733; 0.4989 0.5096 0.0212; 0.4946 0.5005 0.5226; 0.5043 0.7463 0.2770; 0.7528 0.0103 0.7661; 0.7398 0.2446 0.0234; 0.7497 0.2482 0.5204; 0.7410 0.7473 0.0279", "Zr": "0.0035 0.2447 0.2729; 0.9896 0.5031 0.0279; 0.0151 0.7368 0.7709; 0.2536 0.0004 0.2762; 0.2540 0.9966 0.7743; 0.2354 0.2373 0.0185; 0.2597 0.5011 0.7793; 0.2436 0.7428 0.0325; 0.4928 0.0068 0.0265; 0.4937 0.0049 0.5257; 0.5102 0.7534 0.7696; 0.7543 0.9990 0.2688; 0.7479 0.5002 0.2753; 0.7571 0.5034 0.7719; 0.7536 0.7507 0.5218", "O": "0.1420 0.1161 0.1511; 0.1018 0.1212 0.3995; 0.1490 0.1192 0.6478; 0.1017 0.1148 0.9002; 0.0808 0.3547 0.1217; 0.1484 0.3709 0.3852; 0.0892 0.3623 0.6304; 0.1610 0.3548 0.8737; 0.1405 0.6145 0.1509; 0.1041 0.6247 0.4030; 0.1529 0.6207 0.6516; 0.1066 0.6092 0.8980; 0.0953 0.8636 0.1398; 0.1573 0.8692 0.3918; 0.0976 0.8678 0.6378; 0.1654 0.8529 0.8821; 0.3915 0.1406 0.1478; 0.3511 0.1332 0.3997; 0.3989 0.1294 0.6511; 0.3500 0.1261 0.8983; 0.4013 0.3850 0.3848; 0.3445 0.3795 0.6381; 0.4066 0.3811 0.8946; 0.3960 0.6285 0.1507; 0.3570 0.6377 0.4032; 0.4031 0.6258 0.6518; 0.3566 0.6288 0.9024; 0.3429 0.8875 0.1329; 0.4096 0.8890 0.3814; 0.3494 0.8787 0.6357; 0.4172 0.8874 0.8822; 0.6412 0.1202 0.1483; 0.6038 0.1174 0.3981; 0.6479 0.1303 0.6478; 0.5995 0.1258 0.8972; 0.5765 0.3669 0.1395; 0.6502 0.3643 0.3893; 0.5940 0.3761 0.6426; 0.6570 0.3743 0.8908; 0.6426 0.6195 0.1479; 0.6022 0.6163 0.3972; 0.6540 0.6292 0.6479; 0.6056 0.6261 0.8995; 0.5917 0.8649 0.1336; 0.6592 0.8603 0.3802; 0.6008 0.8772 0.6363; 0.6734 0.8710 0.8833; 0.8888 0.1374 0.1449; 0.8518 0.1252 0.3959; 0.8996 0.1326 0.6421; 0.8481 0.1395 0.8889; 0.8297 0.3917 0.1258; 0.8986 0.3783 0.3815; 0.8403 0.3882 0.6272; 0.9120 0.3940 0.8744; 0.8913 0.6359 0.1468; 0.8533 0.6251 0.3950; 0.9062 0.6291 0.6412; 0.8563 0.6466 0.8924; 0.8432 0.8885 0.1242; 0.9081 0.8796 0.3845; 0.8481 0.8868 0.6360", "F": "0.3237 0.3909 0.1334; 0.9248 0.9001 0.8726"}}, "notes_on_the_results": {"doubts": ["In LDA the band with the layers changing roles settled on another way than in r²SCAN+rVV10, so its top (75.1 meV per formula unit) isn't counted as this route's barrier."]}, "run_times": ["tighter r²SCAN+rVV10 relaxations of the phases in our DFT code, 15 runs (96 atoms): 64 to 214 s each on 8 vCPUs (AMD EPYC, Intel Xeon).", "one route's r²SCAN+rVV10 relaxations and elastic bands in our DFT code, with starts and steps from PET-MAD, 4 runs (96 atoms): 607 to 1,301 s each on 8 vCPUs (AMD EPYC, Intel Xeon).", "a search for paths with PET-MAD, and its r²SCAN+rVV10 saddles in our DFT code, 2 runs (96 atoms): 704 to 1,676 s each on 16 vCPUs (AMD EPYC, Intel Xeon).", "r²SCAN+rVV10 single points in our DFT code, with a search for lower electronic states and Bader charges (96 atoms): 2,883 s on 8 vCPUs (Intel Xeon).", "the phases, bands and saddle relaxed again in r²SCAN, in our DFT code, with steps from PET-MAD (96 atoms): 1,522 s on 8 vCPUs (AMD EPYC).", "tighter r²SCAN relaxations of the phases in our DFT code (96 atoms): 796 s on 8 vCPUs (Intel Xeon).", "r²SCAN single points in our DFT code, with a search for lower electronic states (96 atoms): 922 s on 8 vCPUs (AMD EPYC).", "the phases, bands and saddle relaxed again in PBEsol, in our DFT code, with steps from PET-MAD (96 atoms): 995 s on 8 vCPUs (AMD EPYC).", "tighter PBEsol relaxations of the phases in our DFT code (96 atoms): 302 s on 8 vCPUs (AMD EPYC).", "PBEsol single points in our DFT code, with a search for lower electronic states (96 atoms): 183 s on 8 vCPUs (AMD EPYC).", "the phases, bands and saddle relaxed again in LDA, in our DFT code, with steps from PET-MAD (96 atoms): 1,980 s on 8 vCPUs (AMD EPYC).", "tighter LDA relaxations of the phases in our DFT code (96 atoms): 185 s on 8 vCPUs (Intel Xeon).", "LDA single points in our DFT code, with a search for lower electronic states (96 atoms): 158 s on 8 vCPUs (AMD EPYC).", "HSE06 single points in our DFT code, with a search for lower electronic states (96 atoms): 6,732 s on 16 vCPUs (Intel Xeon).", "r²SCAN+rVV10 single points in our DFT code, with a search for lower electronic states and Berry phases (96 atoms): 2,073 s on 8 vCPUs (AMD EPYC).", "r²SCAN single points in our DFT code, with a search for lower electronic states and Berry phases (96 atoms): 3,812 s on 8 vCPUs (Intel Xeon).", "PBEsol single points in our DFT code, with a search for lower electronic states and Berry phases (96 atoms): 626 s on 8 vCPUs (AMD EPYC).", "LDA single points in our DFT code, with a search for lower electronic states and Berry phases (96 atoms): 467 s on 8 vCPUs (AMD EPYC).", "r²SCAN+rVV10 single points in our DFT code, with a search for lower electronic states, 3 runs (96 atoms): 163 to 397 s each on 8 vCPUs (AMD EPYC, Intel Xeon).", "HSE06 single points in our DFT code, with a search for lower electronic states (96 atoms): 79 s on one H100."]}